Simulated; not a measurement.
{"formula": "C8H5BrCl3N3", "space_group": "P2_1/m", "property": "Bader charges", "method": {"name": "r²SCAN+rVV10, with Bader's analysis of the density", "program": "our DFT code", "known_error": "In our tests on over 100 crystals, our DFT code's and VASP's mean charges of an element differed by 0.01 e in the median, and by about 0.3 e at most, in perchlorates, where our DFT code's match a calculation with all the electrons."}, "notes": ["Sites are numbered by element in the order of the structure's list, and are given only where an element's atoms differ by 0.05 e or more.", "A Bader charge is not an oxidation state: in a salt it's usually smaller, and in an alloy it also counts how the atoms share the space.", "Our own script averages the atoms' charges, and gives any maximum of the density on a bond between two like atoms of a non-metal or metalloid to those atoms.", "The remaining notes are on the crystal's structure and ground state.", "A measured crystal that otherwise matches it is reported with a distortion to a lower symmetry, which the calculated one lacks.", "In a crystal of molecules, the gap in r²SCAN+rVV10 was typically 35 to 45% narrower than by G₀W₀ in our tests."], "structure": {"cell": {"a": 7.286, "b": 6.56, "c": 11.15, "beta": 91.38}, "sites": [["C", "2e", 0.0081, 0.25, 0.089], ["C", "2e", 0.1144, 0.25, 0.3217], ["C", "2e", 0.2391, 0.25, 0.2269], ["C", "2e", 0.5594, 0.25, 0.9297], ["C", "2e", 0.7219, 0.25, 0.0119], ["C", "2e", 0.7828, 0.25, 0.3886], ["C", "2e", 0.9069, 0.25, 0.9823], ["C", "2e", 0.9293, 0.25, 0.2962], ["H", "2e", 0.1641, 0.25, 0.4137], ["H", "2e", 0.3857, 0.25, 0.2455], ["H", "2e", 0.433, 0.25, 0.9799], ["H", "4f", 0.4393, 0.6153, 0.1281], ["N", "2e", 0.1876, 0.25, 0.113], ["N", "2e", 0.7032, 0.25, 0.1321], ["N", "2e", 0.8754, 0.25, 0.1783], ["Br", "2e", 0.0116, 0.25, 0.8314], ["Cl", "2e", 0.8743, 0.25, 0.5376], ["Cl", "4f", 0.3556, 0.5254, 0.6287]], "relaxed_in": "r²SCAN+rVV10", "starting_structure": "a measured one from the Crystallography Open Database"}, "values": {"mean_charges_e": {"C": 0.37, "H": 0.08, "N": -0.95, "Br": -0.04, "Cl": -0.17}, "charges_of_unlike_sites_e": {"C1": 0.97, "C2": 0.03, "C3": 0.62, "C4": -0.02, "C5": 0.55, "C6": 0.39, "C7": -0.05, "C8": 0.47, "H1": 0.11, "H2": 0.11, "H3": 0.1, "H4": 0.05, "N1": -1.29, "N2": -0.66, "N3": -0.91}, "mean_basin_volumes_Å3": {"C": 8.8, "H": 6.4, "N": 13.0, "Br": 33.4, "Cl": 29.3}}, "ground_state": {"method": "r²SCAN+rVV10", "program": "our DFT code", "energy_above_hull_meV_per_atom": 317, "magnetic_order": "none"}, "notes_on_the_results": {"notes": ["The remaining notes are on the crystal's structure and ground state.", "Its volume ends 5% smaller than in the measured structure from which it began. The calculation leaves out thermal and zero-point expansion.", "The crystal's relaxation began in space group P2_1 with 40 atoms in the primitive cell, and ended within 0.03 Å of the higher symmetry of space group P2_1/m."]}, "run_times": {"this_property": ["Our DFT code, r²SCAN+rVV10 single point with Bader charges (40 atoms, 72 k-points): 41 s on 16 vCPUs (AMD EPYC)."]}}